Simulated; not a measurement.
{"formula": "Tl3PS4", "space_group": "Pnma", "property": "the gap in a hybrid that is tuned to an exact condition in this crystal", "method": {"name": "an optimally tuned hybrid, starting from the crystal as relaxed in r²SCAN+rVV10", "program": "Our DFT code; Quantum ESPRESSO 7.5 and the patched development version 8.0dev_s227 for the tuning; Wannier90 4.0.3", "run_in": "an optimally tuned hybrid with spin–orbit coupling", "in_general": "It is a PBE-based variant of Wing et al.'s hybrid (arXiv:2012.03278). Exact exchange has a share 1/ε∞ at long range. At short range it is tuned until removing an electron from a valence Wannier function costs its level's depth. Elements beyond Ni bring spin–orbit coupling. On 16 simple solids' measured cells, ours missed measured gaps by 0.13 eV on average, 0.4 at worst, allowing for omitted zero-point motion. Quantum ESPRESSO gives the energies, Wannier90 the function, pydefect the images' term and our DFT code the bands. Our own scripts find the share and the function's level and spread, and take spin–orbit coupling and off-mesh edges from a simpler hybrid.", "caveats": ["With r²SCAN's permittivity in place of a hybrid's, this version's gaps lay 0.1 eV under the published method's on average in 16 solids, and 0.3 eV under at most."]}, "notes": ["The crystal as relaxed in r²SCAN+rVV10 was calculated, with no atom moved, in a hybrid based on PBE whose share of exact exchange changes smoothly with the distance between electrons, from one value to another, and is half-way at 1.3 Å. That distance, set by a range parameter of 0.2 per bohr, is held fixed. Quantum ESPRESSO and Wannier90 tuned the share, and our DFT code gave the bands.", "The share at short range was tuned on a Wannier function of the topmost isolated valence bands (8 per formula unit), the one whose mean level was highest in a first trial. Its centre is at S, and its spread is 5.08 Å².", "None of the solids behind this hybrid's stated error has an element beyond Ba, so its error here may be larger."], "values": {"band_gap_by_the_optimally_tuned_hybrid_in_eV": 2.73, "excess_of_the_least_direct_gap_over_the_band_gap_by_the_optimally_tuned_hybrid_in_eV": 0.03, "tuned_share_of_exact_exchange_at_short_range_in_%": 26.9, "spread_of_the_Wannier_function_that_it's_tuned_on_in_Å²": 5.08}, "structure": {"cell": {"a": 8.758, "b": 10.754, "c": 8.992}, "sites": [["Tl", "4c", 0.1172, 0.25, 0.1114], ["Tl", "8d", 0.0571, 0.5474, 0.3029], ["P", "4c", 0.2222, 0.25, 0.5284], ["S", "4c", 0.0068, 0.25, 0.4396], ["S", "4c", 0.2003, 0.25, 0.7576], ["S", "8d", 0.161, 0.5939, 0.9659]], "relaxed_in": "r²SCAN+rVV10", "starting_structure": "a measured one from the Crystallography Open Database"}, "notes_on_the_results": {"notes": ["At long range the share is 15.3%, the inverse of the electronic permittivity, which by perturbation theory in r²SCAN is 6.52, the mean of the principal values 6.51, 6.51 and 6.55.", "In exact theory, taking an electron out of the highest filled level costs just that level's depth. A solid's bands are too spread out to show whether a hybrid obeys this, so it is asked of the function. In a cell of 64 atoms, with 0.27 eV added for the hole's periodic images, taking the electron out cost 0.01 eV more than the depth at a share of 26%, and 0.05 eV less than the depth at a share of 30%. A straight line through those gives the tuned share, 26.9%. An error of a tenth in the images' term would move that by 1.6 points.", "Band gap in the tuned hybrid, with spin–orbit coupling: 2.73 eV, indirect, from a point near k = (0, 0, 0.17) to a point near k = (0.26, 0, 0). At their nearest, the two edges' k-points lie 0.22 Å⁻¹ apart. The least direct gap is 2.77 eV, at a point near k = (0, 0, 0.17). Without the coupling the band gap is 2.94 eV, and direct. The change that the coupling makes was found on a coarser k-mesh. Here k is in the reciprocal axes of the conventional cell."]}, "run_times": {"this_calculation": ["Our DFT code, r²SCAN DFPT permittivity and Born charges with their ground state (32 atoms, 3×3×3 k-mesh, further k-points of its own for the field's response): 34 s on 16 vCPUs (AMD EPYC).", "pydefect, image-charge correction: 2 s on 4 vCPUs (Intel Xeon).", "Our DFT code, PBE-based global hybrid single point with band energies, 2 runs (32 atoms, bands at 7 k-points): 3.5 min (4 k-points) and 4.3 min (8 k-points) on 32 vCPUs (Intel Xeon).", "Our DFT code, range-separated hybrid single point, 2 runs (32 atoms): 70 s (8 k-points) and 72 s (4 k-points) on 32 vCPUs.", "Our DFT code, r²SCAN+SOC single point with band energies (32 atoms, 8 k-points, with a search for the band edges over many further k-points): 51 s on 16 vCPUs (Intel Xeon).", "Our DFT code, PBE-based global hybrid+SOC single point with band energies (32 atoms, 4 k-points, bands at 2 k-points): 52 min on 32 vCPUs (Intel Xeon)."]}}